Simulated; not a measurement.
{"material": "Mo(110) on NaTaO₃(010) (orthorhombic perovskite structure)", "family": "metal films on oxides and halides", "design": {"metal": "Mo(110)", "substrate": "NaTaO3(010)"}, "interface": "Mo(110) on NaTaO₃(010) (orthorhombic perovskite structure)", "metal_structure": "bcc", "model": "A clean film on a clean face, at 0 K. It is strained to a common cell with at least six of its atoms to a layer, and never to a smaller one or a multiple of that, even where the two lattices match, so it usually meets the face at many different sites. The work of adhesion is the work to part them, or twice the metal's surface energy if that is less. The contact angle follows from it by the Young–Dupré equation.", "method": "r²SCAN+rVV10 with PAW at 450 eV, in the DFT code. The learned potential PET-MAD searched for the face's reconstruction and the film's placing, and DFT relaxed the lowest that it found, with the ceramic's lower half held and the film's outer layers rigid. There is no dipole correction. The ceramic's surface energy is that of the lowest reconstruction that PET-MAD found in short searches of the face's smallest cell and of larger ones, by r²SCAN+rVV10, with its own PAW datasets and a smooth cutoff centred on 540 eV. It was relaxed on the slab's top, and the underside's share was taken off, so that the value is for a slab with it on both faces. A longer search might lower it. Each material's crystal, the ceramic's surface energy, the metal's and an insulator's band edges were calculated once beforehand, and aren't among this design's timed runs. The crystals and edges are from the DFT code, and a surface energy whose method isn't given above is from the DFT code.", "check_against_measurements": {"summary": "The work of adhesion was compared with published wetting, mostly read at second hand (Harding 1970, Ogino 1973, Li 1992, Gladkikh 2015, and others). Nearly all is of liquid drops, whose works were divided by 0.78, the median ratio of the liquids' measured tensions to the calculated surface energies. On 46 pairs, changes were 0.73 J/m² off, against 0.84 for predicting none, but changes of substrate alone were no better than predicting none, and Fe, Co and Ni on silica came out about 1 J/m² too low. So the least change is supported only for a change of metal. A single contact angle, fitted to all pairs, does better, at 0.60. Pairs that reacted in the laboratory were left out, though some are allowed here, such as Ti on MgO. The angle was not scored, and the height and the barrier are unchecked. Three pairs that were found later, on Y₂O₃ and BaTiO₃, were missed by 0.4 to 0.6 J/m², and leave those figures nearly as they are. Only 16 of the listed crystals were compared, so the rest are unchecked, as are films of Sb, Bi and compounds.", "properties": {"work of adhesion": {"bar": "missed, with an error in a change of 0.73 J/m² where at most 0.45 was allowed, and 73% of signs right where 80% were needed", "least_change_taken_as_resolved": "0.8 J/m²"}}, "failed": {"a work of adhesion's change between two substrates": "an error in a change of 0.68 J/m², against a bar of 0.45 and 0.60 for predicting no change"}}, "warnings": ["This face is polar, so half of its outermost plane was moved to the slab's other side. A real one may be compensated otherwise.", "There is no Hubbard U, and no spin unless the metal is a magnet, so electrons that pass to the oxide's cations are poorly described."], "caution": "Some of these results are doubtful; see the notes after them.", "work_of_adhesion_J_per_m2": null, "work_to_part_J_per_m2": null, "work_to_part_before_sides_relax_J_per_m2": null, "work_to_part_by_PET_MAD_J_per_m2": null, "given_back_as_sides_relax_J_per_m2": null, "contact_angle_degrees": null, "metal_surface_energy_J_per_m2": 3.37, "ceramic_surface_energy_mean_of_both_faces_J_per_m2": 1.21, "first_layer_above_highest_ceramic_atom_angstrom": 2.35, "first_layer_to_nearest_ceramic_atom": {"Mo–Ta": {"least_angstrom": 3.63, "mean_angstrom": 4.21, "film_atoms": 9, "film_atoms_near_the_least": 4, "near_means_within_angstrom": 0.35}, "Mo–O": {"least_angstrom": 2.11, "mean_angstrom": 3.02, "film_atoms": 9, "film_atoms_near_the_least": 3, "near_means_within_angstrom": 0.35}, "Mo–Na": {"least_angstrom": 2.95, "mean_angstrom": 3.24, "film_atoms": 9, "film_atoms_near_the_least": 6, "near_means_within_angstrom": 0.35}}, "in_the_top_angstrom_of_a_cell_of_the_bare_face": "1 Na and 2 O, for the reconstruction under the film", "area_angstrom2": 59.8, "film_principal_strains": [0.0052, -0.0536], "angle_as_laid_between_film_shortest_in_plane_bond_and_face_shortest_repeat_degrees": 45.4, "k_mesh": [3, 3, 1], "electron_barrier_with_HSE06_edges_eV": null, "ceramic_HSE06_gap_on_its_mesh_eV": 4.28, "barrier_range_over_the_middle_atoms_eV": null, "barrier_definition": "The bulk's HSE06 conduction edge, lined up on the electrostatic potential at the slab's middle atoms, less the slab's r²SCAN+rVV10 Fermi level. The range is the span of those atoms' line-ups. That span is between single sites of a thin, relaxed slab, and isn't the mean's error. In 173 test designs the innermost atoms alone moved the mean by at most about 0.25 eV.", "bulk_HSE06_and_r2SCAN_edges_seconds_on_16_CPUs": 293, "crystals": ["NaTaO₃ is indexed in Pnma, with a = 5.504 Å, b = 7.742 Å, c = 5.435 Å, as DFT relaxed it. It started from the Crystallography Open Database's entry 2310716, which PET-MAD relaxed first."], "structure_relaxed_by_PET_MAD": {"cell_angstrom": [[5.435, 5.504, 0.0], [-5.435, 5.504, 0.0], [0.0, 0.0, 35.554]], "elements": ["Ta", "Ta", "O", "O", "O", "O", "Na", "Na", "Na", "Na", "O", "O", "O", "O", "O", "O", "O", "O", "Ta", "Ta", "Ta", "Ta", "O", "O", "O", "O", "Na", "Na", "Na", "Na", "O", "O", "O", "O", "O", "O", "O", "O", "Ta", "Ta", "Ta", "Ta", "O", "O", "O", "O", "Na", "Na", "Na", "Na", "O", "O", "O", "O", "O", "O", "O", "O", "Ta", "Ta", "Ta", "Ta", "O", "O", "O", "O", "Na", "Na", "Na", "Na", "O", "O", "O", "O", "O", "O", "O", "O", "Ta", "Ta", "Mo", "Mo", "Mo", "Mo", "Mo", "Mo", "Mo", "Mo", "Mo", "Mo", "Mo", "Mo", "Mo", "Mo", "Mo", "Mo", "Mo", "Mo", "Mo", "Mo", "Mo", "Mo", "Mo", "Mo", "Mo", "Mo", "Mo", "Mo", "Mo", "Mo", "Mo", "Mo", "Mo", "Mo", "Mo", "Mo"], "positions_angstrom": [[1.242, 9.533, 6.962], [1.242, 4.029, 6.962], [-3.243, 5.152, 5.887], [2.192, 5.152, 5.887], [0.294, 2.871, 5.948], [0.294, 8.375, 5.948], [3.816, 6.709, 6.636], [-1.618, 6.709, 6.636], [-1.484, 3.98, 5.5], [-1.484, 9.484, 5.5], [-0.201, 5.275, 7.498], [-0.201, 10.779, 7.498], [2.85, 2.97, 7.484], [-2.585, 2.97, 7.484], [1.143, 3.884, 9.1], [1.143, 9.388, 9.1], [-3.81, 6.637, 9.268], [1.625, 6.637, 9.268], [0.058, 0.085, 9.435], [0.058, 5.589, 9.435], [-2.64, 8.314, 9.454], [-2.64, 2.81, 9.454], [-1.131, 7.083, 9.598], [-1.131, 1.579, 9.598], [3.91, 4.309, 9.819], [-1.525, 4.309, 9.819], [-2.691, 5.666, 11.366], [2.743, 5.666, 11.366], [-0.018, 8.448, 11.358], [-0.018, 2.945, 11.358], [0.402, 5.394, 11.372], [-5.033, 5.394, 11.372], [2.32, 2.685, 11.369], [2.32, 8.188, 11.369], [3.858, 4.342, 13.015], [-1.576, 4.342, 13.015], [-1.141, 7.094, 13.015], [-1.141, 1.59, 13.015], [2.717, 2.752, 13.304], [-2.717, 2.752, 13.304], [0.0, 0.0, 13.304], [-0.0, 5.504, 13.304], [-3.875, 6.685, 13.653], [1.565, 6.688, 13.65], [1.152, 3.933, 13.624], [1.162, 9.439, 13.634], [2.682, 5.326, 15.253], [-2.737, 5.314, 15.238], [0.04, 2.603, 15.24], [0.032, 8.115, 15.246], [-0.399, 5.59, 15.285], [5.007, 5.564, 15.277], [-2.316, 8.378, 15.268], [-2.296, 2.853, 15.299], [1.173, 3.968, 16.854], [1.196, 9.452, 16.835], [-3.864, 6.67, 16.984], [1.596, 6.698, 17.105], [-5.365, 5.45, 17.144], [0.069, 5.5, 17.164], [-2.695, 8.171, 17.161], [2.804, 8.193, 17.205], [-1.116, 7.135, 17.402], [-1.09, 1.613, 17.454], [3.84, 4.366, 17.547], [-1.577, 4.403, 17.606], [-4.187, 4.108, 20.78], [1.318, 4.163, 20.695], [1.346, 6.927, 20.2], [1.047, 1.445, 20.249], [0.108, 5.321, 19.187], [0.168, 10.667, 19.145], [2.482, 2.951, 19.136], [-2.894, 3.06, 19.204], [3.067, 5.45, 20.462], [-2.412, 5.5, 20.806], [-0.713, 8.513, 20.896], [-0.632, 3.232, 20.941], [3.969, 4.17, 19.611], [-1.487, 4.33, 19.725], [4.968, 9.215, 23.101], [3.75, 6.78, 23.366], [8.051, 9.848, 23.408], [3.172, 11.211, 22.956], [1.945, 8.592, 23.501], [6.123, 11.649, 23.389], [6.877, 7.481, 23.434], [0.24, 10.548, 23.497], [4.459, 13.529, 22.888], [6.532, 9.577, 25.561], [5.3, 7.172, 25.559], [4.122, 4.628, 25.541], [4.702, 11.4, 25.466], [3.518, 9.005, 25.485], [2.318, 6.493, 25.585], [2.918, 13.201, 25.521], [1.705, 10.811, 25.561], [0.479, 8.311, 25.547], [5.02, 9.261, 27.831], [3.813, 6.815, 27.831], [8.04, 9.872, 27.831], [3.209, 11.095, 27.831], [2.001, 8.649, 27.831], [6.228, 11.707, 27.831], [6.832, 7.426, 27.831], [0.189, 10.484, 27.831], [4.416, 13.542, 27.831], [6.53, 9.566, 30.054], [5.322, 7.12, 30.054], [4.114, 4.674, 30.054], [4.718, 11.401, 30.054], [3.511, 8.955, 30.054], [2.303, 6.509, 30.054], [2.907, 13.236, 30.054], [1.699, 10.79, 30.054], [0.491, 8.343, 30.054]]}, "structure_relaxed_by_DFT": {"cell_angstrom": [[5.435, 5.504, 0.0], [-5.435, 5.504, 0.0], [0.0, 0.0, 35.554]], "elements": ["Ta", "Ta", "O", "O", "O", "O", "Na", "Na", "Na", "Na", "O", "O", "O", "O", "O", "O", "O", "O", "Ta", "Ta", "Ta", "Ta", "O", "O", "O", "O", "Na", "Na", "Na", "Na", "O", "O", "O", "O", "O", "O", "O", "O", "Ta", "Ta", "Ta", "Ta", "O", "O", "O", "O", "Na", "Na", "Na", "Na", "O", "O", "O", "O", "O", "O", "O", "O", "Ta", "Ta", "Ta", "Ta", "O", "O", "O", "O", "Na", "Na", "Na", "Na", "O", "O", "O", "O", "O", "O", "O", "O", "Ta", "Ta", "Mo", "Mo", "Mo", "Mo", "Mo", "Mo", "Mo", "Mo", "Mo", "Mo", "Mo", "Mo", "Mo", "Mo", "Mo", "Mo", "Mo", "Mo", "Mo", "Mo", "Mo", "Mo", "Mo", "Mo", "Mo", "Mo", "Mo", "Mo", "Mo", "Mo", "Mo", "Mo", "Mo", "Mo", "Mo", "Mo"], "positions_angstrom": [[1.242, 9.533, 6.962], [1.242, 4.029, 6.962], [-3.243, 5.152, 5.887], [2.192, 5.152, 5.887], [0.294, 2.871, 5.948], [0.294, 8.375, 5.948], [3.816, 6.709, 6.636], [-1.618, 6.709, 6.636], [-1.484, 3.98, 5.5], [-1.484, 9.484, 5.5], [-0.201, 5.275, 7.498], [-0.201, 10.779, 7.498], [2.85, 2.97, 7.484], [-2.585, 2.97, 7.484], [1.143, 3.884, 9.1], [1.143, 9.388, 9.1], [-3.81, 6.637, 9.268], [1.625, 6.637, 9.268], [0.058, 0.085, 9.435], [0.058, 5.589, 9.435], [-2.64, 8.314, 9.454], [-2.64, 2.81, 9.454], [-1.131, 7.083, 9.598], [-1.131, 1.579, 9.598], [3.91, 4.309, 9.819], [-1.525, 4.309, 9.819], [-2.691, 5.666, 11.366], [2.743, 5.666, 11.366], [-0.018, 8.448, 11.358], [-0.018, 2.945, 11.358], [0.402, 5.394, 11.372], [-5.033, 5.394, 11.372], [2.32, 2.685, 11.369], [2.32, 8.188, 11.369], [3.858, 4.342, 13.015], [-1.576, 4.342, 13.015], [-1.141, 7.094, 13.015], [-1.141, 1.59, 13.015], [2.717, 2.752, 13.304], [-2.717, 2.752, 13.304], [0.0, 0.0, 13.304], [0.0, 5.504, 13.304], [-3.869, 6.676, 13.64], [1.57, 6.678, 13.636], [1.143, 3.922, 13.595], [1.151, 9.427, 13.603], [2.681, 5.317, 15.247], [-2.738, 5.3, 15.232], [0.026, 2.6, 15.227], [0.024, 8.111, 15.233], [-0.403, 5.576, 15.257], [5.007, 5.55, 15.25], [-2.316, 8.385, 15.241], [-2.3, 2.864, 15.268], [1.172, 3.958, 16.81], [1.198, 9.443, 16.803], [-3.863, 6.66, 16.95], [1.594, 6.689, 17.054], [-5.369, 5.445, 17.135], [0.064, 5.496, 17.156], [-2.711, 8.17, 17.146], [2.788, 8.191, 17.192], [-1.122, 7.125, 17.353], [-1.094, 1.604, 17.396], [3.849, 4.351, 17.508], [-1.567, 4.384, 17.566], [-4.188, 4.108, 20.734], [1.311, 4.163, 20.679], [1.336, 6.92, 20.226], [1.084, 1.439, 20.236], [0.115, 5.325, 19.154], [0.159, 10.691, 19.117], [2.473, 2.95, 19.098], [-2.895, 3.035, 19.164], [3.072, 5.422, 20.495], [-2.414, 5.478, 20.75], [-0.702, 8.503, 20.836], [-0.609, 3.213, 20.892], [3.963, 4.168, 19.589], [-1.478, 4.311, 19.698], [4.994, 9.253, 23.128], [3.782, 6.802, 23.293], [8.076, 9.862, 23.332], [3.163, 11.123, 23.01], [1.972, 8.621, 23.421], [6.185, 11.698, 23.351], [6.87, 7.448, 23.375], [0.212, 10.517, 23.408], [4.494, 13.57, 22.891], [6.53, 9.576, 25.503], [5.315, 7.147, 25.508], [4.113, 4.65, 25.496], [4.708, 11.402, 25.444], [3.522, 8.985, 25.464], [2.314, 6.504, 25.526], [2.916, 13.224, 25.479], [1.696, 10.803, 25.516], [0.488, 8.326, 25.516], [5.022, 9.262, 27.774], [3.814, 6.816, 27.774], [8.041, 9.874, 27.774], [3.21, 11.097, 27.774], [2.002, 8.651, 27.774], [6.23, 11.709, 27.774], [6.833, 7.428, 27.774], [0.191, 10.486, 27.774], [4.418, 13.543, 27.774], [6.532, 9.568, 29.996], [5.324, 7.122, 29.996], [4.116, 4.676, 29.996], [4.72, 11.403, 29.996], [3.512, 8.957, 29.996], [2.304, 6.511, 29.996], [2.908, 13.238, 29.996], [1.701, 10.791, 29.996], [0.493, 8.345, 29.996]]}, "notes_on_the_results": {"warnings": ["The film wasn't laid on the reconstruction whose surface energy is given, but on a costlier one. On the lower one its height, its structure and any barrier could differ a good deal."], "why_null": "Values of work_of_adhesion_J_per_m2, work_to_part_J_per_m2, work_to_part_before_sides_relax_J_per_m2, work_to_part_by_PET_MAD_J_per_m2, given_back_as_sides_relax_J_per_m2, contact_angle_degrees, electron_barrier_with_HSE06_edges_eV and barrier_range_over_the_middle_atoms_eV that aren't known to be sound are left out."}, "run_times": ["search of a film's placings with PET-MAD (116 atoms): 121 s on 16 vCPUs (AMD EPYC).", "r²SCAN+rVV10 relaxation of a slab, 5 runs (36 to 116 atoms): 31 to 338 s each on 16 vCPUs (AMD EPYC).", "r²SCAN+rVV10 levels of a slab (116 atoms): 58 s on 16 vCPUs (AMD EPYC)."]}